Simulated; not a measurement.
{"formula": "Rb2Be2Si2O7", "space_group": "Pnn2", "property": "Seebeck coefficient against doping and temperature", "of": {"carriers": "holes"}, "method": {"name": "Boltzmann equation at a constant relaxation time, on r²SCAN's bands with spin–orbit coupling", "program": "The DFT code and BoltzTraP2 26.3.1", "known_error": "In our only tests with gaps over 1 eV in r²SCAN, on three oxides and TiCoSb, whose gaps reach 2.2 eV, it fell short of all 14 measured coefficients, typically by a third. Our checks add no k-points between the lines that a note describes, so a value can occasionally be off by several times what they show, above all where many bands cross near an edge, as in a supercell."}, "notes": ["Each mass is that of one parabolic band with as many holes and the same conductivity or Seebeck coefficient.", "The values without an axis are for grains of all orientations side by side.", "While one sign of carrier conducts, the coefficient depends on how the relaxation time changes with energy, and not on its length. The second set of values has scattering in proportion to the density of states, which in doped crystals missed measurements by more, nearly always falling short, and sometimes had the wrong sign.", "Doping only moves the Fermi level in the static crystal's bands, which is crude at 10²¹ per cm³. Phonon drag and polarons are left out, and whether the crystal can be so doped or so heated isn't calculated.", "The remaining notes are on the crystal's structure and ground state.", "The gap in r²SCAN is typically 20 to 30% too narrow, by our tests."], "caution": "Some of these results are doubtful; see the notes after them.", "structure": {"cell": {"a": 5.146, "b": 8.307, "c": 8.917}, "sites": [["Rb", "2a", 0, 0, 0], ["Rb", "2b", 0, 0.5, 0.0518], ["Be", "4c", 0.0026, 0.257, 0.6869], ["Si", "4c", 0.0022, 0.1976, 0.3561], ["O", "2a", 0, 0, 0.3665], ["O", "4c", 0.0765, 0.2634, 0.5208], ["O", "4c", 0.215, 0.2461, 0.8064], ["O", "4c", 0.2166, 0.2499, 0.2334]], "relaxed_in": "r²SCAN", "starting_structure": "a calculated one from the Materials Project"}, "values": {"net_doping_per_cm3": [1e+18, 1e+19, 1e+20, 1e+21], "seebeck_coefficient_microvolt_per_K": {"300 K": [660, 462, 268, 108], "600 K": [763, 564, 368, 182], "900 K": [820, 621, 423, 231]}, "seebeck_coefficient_with_scattering_by_density_of_states_microvolt_per_K": {"300 K": [600, 402, 208, 37], "600 K": [690, 492, 294, 107], "900 K": [751, 553, 355, 163]}, "seebeck_coefficient_by_axis_microvolt_per_K": {"a": {"300 K": [669, 471, 278, 126], "600 K": [782, 584, 388, 203], "900 K": [835, 636, 438, 244]}, "b": {"300 K": [652, 454, 259, 88], "600 K": [740, 542, 344, 156], "900 K": [796, 597, 400, 207]}, "c": {"300 K": [656, 458, 264, 99], "600 K": [751, 553, 356, 170], "900 K": [811, 613, 415, 223]}}, "conductivity_over_relaxation_time_1e18_per_ohm_m_s": {"300 K": [0.007, 0.07, 0.69, 5.6], "600 K": [0.0047, 0.047, 0.46, 4.0], "900 K": [0.0032, 0.032, 0.32, 2.9]}, "conductivity_over_relaxation_time_by_axis_1e18_per_ohm_m_s": {"a": {"300 K": [0.008, 0.08, 0.79, 6.9], "600 K": [0.006, 0.06, 0.6, 5.4], "900 K": [0.0045, 0.045, 0.45, 4.2]}, "b": {"300 K": [0.0046, 0.046, 0.45, 3.3], "600 K": [0.0027, 0.027, 0.26, 2.1], "900 K": [0.0016, 0.016, 0.16, 1.4]}, "c": {"300 K": [0.0085, 0.085, 0.83, 6.6], "600 K": [0.0053, 0.053, 0.52, 4.3], "900 K": [0.0035, 0.035, 0.34, 3.1]}}, "fermi_level_below_the_valence_band_top_eV": {"300 K": [-0.13, -0.07, -0.01, 0.08], "600 K": [-0.34, -0.22, -0.1, 0.03], "900 K": [-0.58, -0.4, -0.22, -0.03]}, "conductivity_mass_in_electron_masses": {"300 K": [4.0, 4.0, 4.1, 5.0], "600 K": [6.0, 6.0, 6.1, 7.1], "900 K": [8.8, 8.8, 8.8, 9.7]}, "seebeck_mass_in_electron_masses": {"300 K": [3.6, 3.6, 3.7, 3.9], "600 K": [4.0, 4.0, 4.0, 4.1], "900 K": [4.2, 4.2, 4.2, 4.2]}, "highest_power_factor_over_relaxation_time_1e10_W_per_m_K2_s": {"300 K": 6.9, "600 K": 13, "900 K": 15}, "doping_at_that_power_factor_per_cm3": {"300 K": 5e+20, "600 K": 1e+21, "900 K": 1e+21}, "seebeck_coefficient_at_that_power_factor_microvolt_per_K": {"300 K": 145, "600 K": 182, "900 K": 231}, "gap_of_these_bands_eV": 5.1}, "ground_state": {"method": "r²SCAN", "program": "dft", "energy_above_hull_meV_per_atom": 2, "magnetic_order": "none"}, "notes_on_the_results": {"notes": ["The bands have a gap of 5.10 eV, against a gap of 5.10 eV without spin–orbit coupling.", "Within 0.3 eV of their top, the valence bands have maxima at Γ (one valley), at the zone-boundary point k = (0, 0.5, 0) (one valley, 0.09 eV lower), at the zone-boundary point k = (0, 0, 0.5) (one valley, 0.12 eV lower), at the zone-boundary point k = (0.5, 0.5, 0.5) (one valley, 0.12 eV lower) and further off at other points. Here k is in the reciprocal axes of the conventional cell. Valleys with a barrier of under 15 meV between them count as one. Where two bands cross, the interpolation can make the crossing look like a valley.", "The sums count the calculated bands' states within 1.2 eV of the band edges, with BoltzTraP2's limit on the Fermi function's argument (fd._FD_XMAX) set to 60. For the second set, our script finds the mean squared velocity at each energy in bins of 0.005 meV, on up to eight randomly shifted k-meshes.", "BoltzTraP2 interpolated the bands from 233 k-points that symmetry leaves distinct, and misses further points near the edges by about 1 meV. The crystal's lattice planes lie up to 8.9 Å apart, so each k-point near a band edge was put on a line of 12 across the zone, at right angles to those planes. As a check, the sums were repeated with lines of half as many, and with a Fourier series that is smoother from one line to the next, each time with other random shifts. That changes the given tables of Seebeck coefficients and conductivities by 3% or less, with a coefficient's size taken as at least 86 μV/K and at most 500.", "The highest power factor is sought among the dopings of 10¹⁷ to 10²¹ per cm³ that give the coefficient the carriers' own sign, and leave the Fermi level within 0.5 eV of the gap. At 600 and 900 K it is still rising at one of those limits."]}, "run_times": {"this_property": ["r²SCAN+SOC single point with band energies, 3 runs (26 atoms, 24 k-points): from 43 s (bands at 28 k-points) to 92 s (bands at 45 k-points) on 16 vCPUs (Intel Xeon), summing to 3.0 min.", "r²SCAN+SOC single point with band energies (26 atoms, 24 k-points, bands at 161 k-points): 3.4 min on 16 vCPUs (Intel Xeon).", "BoltzTraP2, band interpolation and Boltzmann transport, 3 runs (26 atoms, 30 bands): from 20 s to 24 s (both of those: 233 irreducible k-points) on 4 vCPUs (AMD EPYC), summing to 66 s.", "BoltzTraP2, band interpolation and search for valleys (26 atoms, 30 bands, 78 irreducible k-points): 2 s on 4 vCPUs (AMD EPYC).", "Together these used 1.8 vCPU-hours."]}}